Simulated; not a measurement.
{"formula": "MgIn8", "space_group": "I4/mmm", "property": "relaxed structure and formation energy", "method": {"name": "r²SCAN", "program": "dft", "known_error": "On alloys and other crystals with few anions or none in our tests, it missed measured formation enthalpies by 0.05 eV per atom and volumes by 1.5% on average. Its competing phases and elements may have used one too. Put on one zero, their energies agreed within 0.13 meV per atom in nine of ten, but about one magnetic run in fifty ended in another state."}, "notes": ["A learned potential took the relaxation's first steps, and DFT finished it. No distortion of lower symmetry was looked for, except any that an order of spins or orbitals brings, so the crystal may be unstable against one.", "The hull is built from a list of measured and predicted phases of these elements, in the same method. Most of those were relaxed by a learned potential and then loosely by DFT, which in a few left the potential's cell as it was.", "A label such as In1 counts that element's sites, in the structure's order.", "The formation energy is relative to hcp Mg and tetragonal In.", "Our list of phases has no other structure of this formula, so none was compared."], "values": {"formation_energy_eV_per_atom": -0.025, "energy_above_hull_meV_per_atom": 24, "cohesive_energy_eV_per_atom": 2.35, "band_gap_eV": 0.0, "states_at_fermi_level_per_eV_per_atom": null, "unenhanced_sommerfeld_coefficient_mJ_per_K2_per_mol_of_atoms": null, "density_g_per_cm3": 6.86, "volume_Å3_per_atom": 25.37, "magnetic_order": "none", "dimensions_of_bonding": 3, "is_polar": false, "nearest_neighbours_Å": {"In–In": 3.25, "Mg–In": 3.27}, "neighbours": {"Mg": "12 In at 3.27 Å [cuboctahedron]", "In1": "10 In at 3.25 to 3.35 Å and 2 Mg at 3.27 Å [cuboctahedron]", "In2": "1 Mg at 3.27 Å and 11 In at 3.28 to 3.35 Å [cuboctahedron]"}, "lowest_mixture_of_other_formulas": [{"formula": "In", "space_group": "Cmce", "share_of_atoms": 0.611, "formation_energy_eV_per_atom": -0.019, "lies_below_the_elements_reference": true, "structure_is_by_analogy": true}, {"formula": "Mg2In5", "space_group": "P4/mbm", "share_of_atoms": 0.389, "formation_energy_eV_per_atom": -0.096, "structure_is_by_analogy": true}], "energy_above_that_mixture_meV_per_atom": 24}, "structure": {"cell": {"a": 9.894, "c": 4.666}, "sites": [["Mg", "2a", 0, 0, 0], ["In", "8h", 0.3359, 0.3359, 0], ["In", "8i", 0.3305, 0, 0]], "relaxed_in": "r²SCAN", "before_relaxation": {"source": "a calculated one from the Alexandria database", "space_group": "I4/mmm", "cell": {"a": 9.938, "c": 4.769}, "sites": [["Mg", "2a", 0, 0, 0], ["In", "8h", 0.3351, 0.3351, 0], ["In", "8i", 0.3303, 0, 0]]}}, "notes_on_the_results": {"notes": ["The relaxed crystal is itself among the listed phases, one from Alexandria.", "No moments survive from a start with parallel spins.", "No value is given for the states at the Fermi level or the Sommerfeld coefficient, since the k-mesh may be too coarse for them."]}, "run_times": {"relaxation_and_ground_state": ["The learned potential PET-MAD, first guess at the structure, which DFT may not use (9 atoms): 13 s on 4 vCPUs (AMD EPYC).", "r²SCAN single point, 3 runs (9 atoms): from 4 s (160 k-points, light settings) to 10 s (45 k-points, spin-polarised) on 4 vCPUs (Intel Xeon), summing to 23 s.", "r²SCAN relaxation, 2 runs (9 atoms): 14 s (160 k-points, 8 steps) and 1.7 min (375 k-points, 5 steps) on 4 vCPUs (AMD EPYC).", "r²SCAN single point with band energies (9 atoms, 192 k-points, bands at 129 k-points): 16 s on 4 vCPUs (AMD EPYC).", "Together these used 11 vCPU-minutes."]}}